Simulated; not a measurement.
{"formula": "K2U7O22", "space_group": "Pbam", "property": "Bader charges", "method": {"name": "r²SCAN, with Bader's analysis of the density", "program": "our DFT code", "known_error": "In our tests on over 100 crystals, our DFT code's and VASP's mean charges of an element differed by 0.01 e in the median, and by about 0.3 e at most, in perchlorates, where our DFT code's match a calculation with all the electrons."}, "notes": ["Sites are numbered by element in the order of the structure's list, and are given only where an element's atoms differ by 0.05 e or more.", "A Bader charge is not an oxidation state: in a salt it's usually smaller, and in an alloy it also counts how the atoms share the space.", "Our own script averages the atoms' charges, and gives any maximum of the density on a bond between two like atoms of a non-metal or metalloid to those atoms.", "The values leave out spin–orbit coupling.", "The remaining notes are on the crystal's structure and ground state.", "Where empty 5f levels set the gap, that in r²SCAN can be far narrower than a hybrid functional's, and we haven't tested it against measurement.", "With spin–orbit coupling a gap in r²SCAN is usually too narrow, so it needn't be nearer the real one than the gap without."], "caution": "The crystal's structure or ground state is in some doubt; see the notes after the results.", "structure": {"cell": {"a": 6.957, "b": 19.675, "c": 7.262}, "sites": [["K", "4g", 0.1905, 0.3129, 0], ["U", "2b", 0, 0, 0.5], ["U", "4g", 0.2294, 0.044, 0], ["U", "4h", 0.023, 0.7839, 0.5], ["U", "4h", 0.0532, 0.5968, 0.5], ["O", "4e", 0, 0, 0.193], ["O", "4g", 0.1095, 0.1232, 0], ["O", "4g", 0.1647, 0.461, 0], ["O", "4h", 0.0689, 0.0938, 0.5], ["O", "4h", 0.163, 0.3262, 0.5], ["O", "4h", 0.193, 0.4867, 0.5], ["O", "4h", 0.205, 0.6929, 0.5], ["O", "8i", 0.0247, 0.7803, 0.251], ["O", "8i", 0.0805, 0.5928, 0.241]], "relaxed_in": "r²SCAN", "starting_structure": "a calculated one from the Materials Project"}, "values": {"mean_charges_e": {"K": 0.91, "U": 3.03, "O": -1.05}, "charges_of_unlike_sites_e": {"O1": -1.18, "O2": -0.89, "O3": -0.95, "O4": -1.06, "O5": -1.17, "O6": -1.16, "O7": -1.12, "O8": -0.97, "O9": -1.03}, "mean_basin_volumes_Å3": {"K": 21.7, "U": 14.7, "O": 15.6}}, "ground_state": {"method": "r²SCAN", "program": "our DFT code", "energy_above_hull_meV_per_atom": 9, "magnetic_order": "none"}, "notes_on_the_results": {"notes": ["The remaining notes are on the crystal's structure and ground state.", "The ground state's band edges weren't searched for again with spin–orbit coupling, so its gap with that may be too wide."]}, "run_times": {"this_property": ["Our DFT code, r²SCAN single point with Bader charges (62 atoms, 36 k-points): 3.0 min on 16 vCPUs (Intel Xeon)."]}}